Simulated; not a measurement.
{"formula": "In2CrTeO8", "space_group": "Cmmm", "property": "lattice thermal conductivity", "of": {"temperature_K": 600}, "method": {"name": "the phonons' Boltzmann equation with three-phonon, four-phonon and isotope scattering but none by spins, and wave-like tunnelling between branches, on forces from r²SCAN", "program": "The DFT code, phono3py 4.13 and FourPhonon 1.3, with our own scripts for the force constants", "known_error": "In our test of r²SCAN near 300 K on 44 crystals that are bonded in three dimensions, it lay typically 13% above single crystals' measured values and 50% above polycrystals', and one in ten was off by a factor of 2. None of those was a metal or a magnet, or held hydrogen."}, "notes": ["The crystal is taken as perfectly ordered, and any mixing of its elements on one kind of site, as in a solid solution, would usually lower the conductivity, and greatly if their masses differ widely.", "The conductivity is a mean over directions, for the perfect lattice as it is at 0 K, whether or not that survives to this temperature.", "The force constants were fitted to the forces in 58 randomly displaced supercells, with Born charges found by perturbation theory with PBEsol+U, on the crystal as relaxed in that, with a U of 2.8 eV on Cr.", "The strongest bonds set the cubic forces' share, which says little of a loosely held atom.", "The carriers' medians are weighted by the heat that each mode carries, and that of the free path needn't be the product of the other two. These medians follow whichever modes still carry the heat, so more scattering can raise them.", "Branches are counted from the lowest at each wavevector.", "The phonons' mesh has 686 wavevectors, and a listed mode's share of the heat is that of all its equivalent wavevectors together. The modes nearest Γ also stand for the longer waves that the mesh misses, so their shares, and those of the lowest frequencies, depend on the mesh.", "Tunnelling between branches is in the conductivity, and is left out of the shares of the heat and of the medians.", "An element's sites are numbered in the order in which the structure lists them.", "The heat capacity and the diffusivity too are the vibrations' alone.", "Wavevectors q are in the reciprocal axes of the conventional cell.", "The values leave out spin–orbit coupling.", "The remaining notes are on the crystal's structure and ground state.", "r²SCAN can choose the wrong magnetic order, or give one to a crystal that really has none."], "caution": "The crystal's structure or ground state is in some doubt; see the notes after the results.", "structure": {"cell": {"a": 6.569, "b": 6.861, "c": 6.245}, "sites": [["In", "4k", 0, 0, 0.2448], ["Cr", "2b", 0.5, 0, 0], ["Te", "2c", 0.5, 0, 0.5], ["O", "4g", 0.2216, 0, 0], ["O", "4h", 0.2103, 0, 0.5], ["O", "8n", 0, 0.3207, 0.2566]], "relaxed_in": "r²SCAN", "starting_structure": "a calculated one from the Alexandria database"}, "values": {"conductivity_W_per_m_K": 8.4, "conductivity_by_axis_W_per_m_K": {"a": 9.7, "b": 5.6, "c": 9.8}, "isotopically_pure_conductivity_W_per_m_K": 8.4, "conductivity_in_100_nm_grains_W_per_m_K": 6.2, "conductivity_by_axis_within_one_100_nm_grain_W_per_m_K": {"a": 7.3, "b": 4.1, "c": 7.2}, "frequency_below_which_heat_is_carried_in_100_nm_grains_cm-1": {"50%": 102, "90%": 267}, "percent_of_heat_by_the_lowest_three_branches_in_100_nm_grains": 58, "lattice_thermal_diffusivity_mm2_per_s": 2.6, "isochoric_heat_capacity_MJ_per_m3_K": 3.25, "heat_carriers": {"median_free_path_nm": 23, "median_speed_km_per_s": 3.6, "median_lifetime_ps": 5.6, "percent_of_heat_capacity_that_carries_half_the_heat": 1.3}, "frequency_below_which_heat_is_carried_cm-1": {"50%": 87, "90%": 233}, "percent_of_heat_by_frequency_cm-1": {"0 to 50": 22, "50 to 100": 39, "100 to 150": 18, "150 to 200": 7, "200 to 250": 6, "250 to 300": 2, "300 to 350": 2, "over 350": 4}, "percent_of_heat_by_branch": {"1": 27, "2": 24, "3": 17, "4": 4, "5": 5, "6": 5, "7 to 36": 19}, "modes_that_carry_the_most_heat": [{"branch": 3, "at": "q = (0, 0, 1/7)", "equivalent_wavevectors": 2, "frequency_cm-1": 60, "speed_km_per_s": 7.7, "lifetime_ps": 22, "percent_of_heat": 2.8}, {"branch": 2, "at": "q = (0, 1/7, 0)", "equivalent_wavevectors": 2, "frequency_cm-1": 19, "speed_km_per_s": 2.7, "lifetime_ps": 170, "percent_of_heat": 2.3}, {"branch": 3, "at": "q = (1/7, 1/7, 1/7)", "equivalent_wavevectors": 8, "frequency_cm-1": 88, "speed_km_per_s": 7.2, "lifetime_ps": 6.5, "percent_of_heat": 2.1}, {"branch": 3, "at": "q = (1/7, 1/7, 0)", "equivalent_wavevectors": 4, "frequency_cm-1": 64, "speed_km_per_s": 7.5, "lifetime_ps": 10, "percent_of_heat": 2.0}, {"branch": 1, "at": "q = (1/7, 1/7, 0)", "equivalent_wavevectors": 4, "frequency_cm-1": 38, "speed_km_per_s": 4.0, "lifetime_ps": 34, "percent_of_heat": 1.9}, {"branch": 2, "at": "q = (0, 0, 1/7)", "equivalent_wavevectors": 2, "frequency_cm-1": 34, "speed_km_per_s": 4.3, "lifetime_ps": 42, "percent_of_heat": 1.7}, {"branch": 2, "at": "q = (1/7, 0, 0)", "equivalent_wavevectors": 2, "frequency_cm-1": 33, "speed_km_per_s": 4.5, "lifetime_ps": 42, "percent_of_heat": 1.7}, {"branch": 1, "at": "q = (0, 1/7, 1/7)", "equivalent_wavevectors": 4, "frequency_cm-1": 37, "speed_km_per_s": 4.0, "lifetime_ps": 30, "percent_of_heat": 1.6}], "heat_capacity_weighted_anharmonic_linewidth_percent_of_frequency": 3.0, "cubic_forces_at_classical_thermal_displacements_percent_of_harmonic": 20, "four_phonon_percent_of_heat_carrying_phonons_scattering": 11, "tunnelling_percent_of_conductivity": 7}, "ground_state": {"method": "r²SCAN", "program": "dft", "energy_above_hull_meV_per_atom": 92, "magnetic_order": "antiferromagnetic"}, "notes_on_the_results": {"notes": ["The forces are those of the antiferromagnetic state that was calculated, at 0 K. Its spins then have less symmetry than the crystal, so the fit averages the force constants over their domains, and misses the harmonic forces by 2.0%. Heat that the spins carry is left out, and so is their scattering of phonons. That scattering would lower the lattice's part, above all where the spins are disordered. In our test at 300 K, MnF₂, MnO and MnTe, and NiO and Fe₂O₃ with a U, came out at 0.7 to 1.4 times their measured conductivities, but Cr₂O₃ at 3.4 times.", "The conductivity would be 14% higher without four-phonon scattering, and 1% higher in the relaxation-time approximation.", "Our own correction for the longest sound waves, which phono3py's mesh samples poorly, gives 11% of the conductivity.", "The grains' walls are taken to scatter every phonon. The conductivity in grains includes 0.59 W/(m K) of tunnelling, which was calculated again with the walls' scattering added to the modes' widths. The values by axis within one grain include tunnelling.", "Tunnelling isn't calculated again for the mean values without four-phonon scattering and with one isotope of each element, but is held at 0.58 W/(m K).", "By the fitted force constants, the lowest optical mode at Γ is 97 cm⁻¹, with 100% of its kinetic energy on O (41% on O2 and 40% on O3); and the lowest mode of the waves that double the cell, at q = (0, 0, 1/2), is 61 cm⁻¹, moving the atoms mostly along b, with 53% of its kinetic energy on In, 35% on Te and 13% on O. A mode can be low because its atoms are heavy, so these shares needn't show which atom is held most loosely.", "A separate calculation of its harmonic spectrum, by frozen waves, found no imaginary mode at its own wavevectors.", "The remaining notes are on the crystal's structure and ground state.", "Without a U, the gap in r²SCAN of a compound with moments on an open d shell can be several times too narrow."]}, "run_times": {"this_property": ["Drawing of randomly displaced supercells: 2 s on 4 vCPUs (AMD EPYC).", "r²SCAN single point, 62 runs (spin-polarised): from 25 s (72 atoms, 8 k-points) to 4.5 min (120 atoms, 12 k-points) on 16 vCPUs (AMD EPYC), summing to 76 min.", "PBEsol+U single point, 4 runs (24 atoms, spin-polarised): from 13 s (16 k-points, light settings) to 26 s (32 k-points) on 4 vCPUs, summing to 74 s.", "PBEsol+U single point (24 atoms, 128 k-points, spin-polarised): 16 s on 16 vCPUs (AMD EPYC).", "PBEsol+U search for the lowest filling of the orbitals, 2 runs (24 atoms, 12 k-points, spin-polarised, light settings): 13 to 80 s each on 4 vCPUs (Intel Xeon).", "PBEsol+U relaxation (24 atoms, 72 k-points, spin-polarised, 6 steps): 22 s on 16 vCPUs (AMD EPYC).", "PBEsol+U single point with band energies, 2 runs (24 atoms, 128 k-points, spin-polarised): 14 s (bands at 10 k-points) and 36 s (bands at 132 k-points) on 16 vCPUs (AMD EPYC).", "PBEsol+U DFPT permittivity and Born charges with their ground state (24 atoms, 128 k-points, further k-points of its own for the field's response, spin-polarised): 74 s on 16 vCPUs (AMD EPYC).", "phono3py and FourPhonon, phonon Boltzmann transport with three-phonon scattering and randomly sampled four-phonon processes, after a fit of force constants to given forces (12 atoms, 686 three-phonon q-points): 4.0 min on 16 vCPUs (AMD EPYC).", "Together these used 22 vCPU-hours."]}}